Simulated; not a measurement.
{"material": "amorphous Zr₀.₉La₀.₁O₁.₉₅ on 4H-SiC", "family": "amorphous insulators on GaN and silicon carbide", "design": {"channel": "4H-SiC", "host": "Zr", "guest": "La", "share": 0.1, "nitrogen": 0}, "what": "band alignment of amorphous Zr₀.₉La₀.₁O₁.₉₅ on 4H-SiC(0001)", "method": "The line-up is the mean of 10 stacks in r²SCAN, and the insulator's edges are the median of 6 vibrating cells in dielectric-dependent PBE0. All were quenched with the learned potential PET-MAD. The channel's edges are HSE06's, with spin–orbit coupling. The code is our DFT code, but for the channel's lattice and spin–orbit shift and the permittivity, which are VASP's. The interfaces are abrupt, with no interlayer. A stack has a gap if r²SCAN gives it over 0.3 eV at its one k-point. The others are averaged in, and the barriers are unsound if they are the majority. The optical permittivity is from r²SCAN in VASP.", "check_against_measurements": {"summary": "Barriers for holes were compared with 18 photoemission values from three groups, mostly of simple oxides on GaN. A change of insulator within one group's values was 0.63 eV off, against 1.03 eV for predicting no change, but among the metal oxides alone it was hardly better than predicting no change. Barriers for electrons failed the same check (1.6 eV off, no better than no change), and oxynitrides, the interface's own dipole and the other properties are unchecked.", "properties": {"barrier for holes": {"bar": "missed, with an error in a change of 0.63 eV, where 0.5 was allowed and predicting no change gives 1.03", "least_change_taken_as_resolved": "0.65 eV"}}, "failed": {"barrier for electrons": "an error in a change of 1.63 eV, against a bar of 0.50 and 1.60 for predicting no change"}}, "known_limit": "Against 12 measured cases on GaN and SiC, ten of this method's conduction edges were within about 0.8 eV, as often high as low. MgO's was about 3 eV too low, and that of an oxide of Al and Ti 1.5 eV too high. So a change in the barrier for electrons between insulators was no better than predicting none.", "caveats": ["By our own rule, a cell is partly crystallised if its cations' strongest Bragg peak is over half a perfect crystal's. Glassy ones have 0.15 to 0.4 of it, and some lie between.", "The hybrid's gaps of these glasses can miss those of real films by about 2 eV either way. Silica's is 9.9 eV against a measured 8.9 (Afanas'ev and Stesmans, 2000), and MgO's barriers on GaN are 2.3 eV for holes and 0.1 for electrons, against a measured 1.2 and 2.8 (Supardan and colleagues, 2019)."], "percent_of_stacks_with_a_gap": 100.0, "channel_gap_ev": 3.137, "values": {"electron_barrier_ev": 0.272, "hole_barrier_ev": 2.153, "insulator_gap_ev": 5.563, "density_g_cm3": 5.356, "optical_permittivity": 4.471}, "standard_errors_of_sampling": {"electron_barrier_ev": 0.061, "hole_barrier_ev": 0.083, "insulator_gap_ev": 0.111, "density_g_cm3": 0.044, "optical_permittivity": 0.038}, "partly_crystallised_but_counted_with_the_rest": {"stacks": "0 of 10", "cells_of_the_glass": "0 of 6"}, "definitions": "The barrier for holes is the channel's valence edge less the insulator's, and that for electrons is the insulator's conduction edge less the channel's. By our own rule, the glass's valence edge passes over one filled level for every 20 anions, which in oxides usually puts it 0.2 to 0.7 eV under the highest, and with nitrogen can put it further. Its conduction edge passes over up to as many empty levels that are spread over fewer than ten atoms.", "run_times": ["r²SCAN and HSE06 on the channel's crystal in our DFT code (8 atoms): 8 s on 16 vCPUs (Intel Xeon).", "melt, quench and vibrations of the glass with PET-MAD, 6 runs (103 atoms): 1,222 to 3,414 s each on 4 vCPUs (AMD EPYC, Intel Xeon).", "r²SCAN relaxation of the glass in our DFT code, 6 runs (103 atoms): 112 to 885 s each on 16 vCPUs (AMD EPYC, Intel Xeon).", "levels of the glass in our DFT code, once with HSE06 and twice with dielectric-dependent PBE0, 6 runs (103 atoms): 249 to 346 s each on 16 vCPUs (AMD EPYC, Intel Xeon).", "melt and quench of the insulator on the channel with PET-MAD, 10 runs (283 atoms): 1,343 to 1,985 s each on 16 vCPUs (AMD EPYC).", "r²SCAN relaxation of the stack in our DFT code, 10 runs (379 atoms): 257 to 617 s each on 16 vCPUs (Intel Xeon)."]}